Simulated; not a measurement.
{"formula": "MnGa12", "space_group": "Im-3m", "property": "surface energy and work function", "of": {"face": "(1 1 0)", "termination": "half a plane of Ga, with 4 Ga at 1.30 Å beneath it as cut"}, "method": {"name": "r²SCAN on a slab", "program": "dft", "known_error": "In our r²SCAN tests on four faces of Fe and Ni, work functions were 0.25 to 1.0 eV too low, and Fe's mean surface energy matched measurement; other magnets' are untested."}, "notes": ["The slab was started in the crystal's magnetic order, and no other was tried at the face.", "The surface stress is rough: in our test on one face of a metal, it went from 0.8 to 1.9 N/m with the mesh and the thickness.", "The moments are sizes, for each element's outermost atoms, however deep those lie. Each is within a sphere whose radius is about 0.4 of its atom's shortest bond, so a change in that bond at the face changes the value by that alone.", "The cut leaves half of one plane on each side, and a face that ends in a whole plane can have very different values.", "The cut breaks 28.5 Ga–Ga (2.69 to 2.77 Å) and 4.8 Mn–Ga (2.77 Å) bonds per nm², for the two new faces together.", "The slab is bare and stoichiometric. A learned potential (PET-OMat) chose its cut and starting positions, from which r²SCAN relaxed it, with its middle held. A reconstruction may have been missed, and no other thickness was tried.", "The remaining notes are on the crystal's structure and ground state.", "r²SCAN can give a metal moments that are too large, or that the real one lacks, and can choose the wrong order."], "caution": "Some of these results are doubtful; see the notes after them.", "structure": {"cell": {"a": 7.711}, "sites": [["Mn", "2a", 0, 0, 0], ["Ga", "24h", 0, 0.2537, 0.2537]], "relaxed_in": "r²SCAN", "starting_structure": "a guess, made by putting other elements into another crystal's structure, and relaxing or resizing it with learned potentials", "slab": {"atoms": 52, "thickness_A": 10.9, "surface_cell": {"a": 7.71, "b": 10.9, "gamma": 90.0}}}, "values": {"surface_energy_J_per_m2": 0.77, "work_function_eV": 4.08, "tensile_surface_stress_averaged_over_directions_N_per_m": 0.2, "outer_atoms_move_out_from_slab_middle_A": {"Ga": -0.76}, "moment_within_spheres_of_topmost_atoms_μB": {"Mn": 3.33}, "their_moment_within_spheres_in_the_crystal_μB": {"Mn": 3.34}}, "ground_state": {"method": "r²SCAN", "program": "dft", "energy_above_hull_meV_per_atom": 62, "magnetic_order": "antiferromagnetic"}, "notes_on_the_results": {"notes": ["Relaxed in a learned potential, the crystal itself gains a little by distorting, which may have lowered this surface energy by up to 0.07 J/m².", "Another cut of this face gives 0.76 J/m², as the mean of its two sides.", "The remaining notes are on the crystal's structure and ground state.", "The crystal's relaxation moved far from the starting structure.", "The crystal's relaxation began in space group Im-3 with 13 atoms in the primitive cell, and ended within 0.03 Å of the higher symmetry of space group Im-3m."]}, "run_times": {"this_property": ["The learned potential PET-OMat, first guess at the structure, which DFT may not use (26 atoms): 9 s on 4 vCPUs (AMD EPYC).", "The learned potential PET-OMat, screening and relaxations of candidate slabs, 3 runs: from 82 s (at most 96 atoms, 1 face) to 4.0 min (at most 106 atoms, 1 face) on 16 vCPUs, summing to 8.8 min.", "r²SCAN relaxation in a fixed cell, 2 runs (52 atoms, 20 k-points, spin-polarised, cell with vacuum): 87 s (6 steps) and 3.1 min (8 steps) on 16 vCPUs (AMD EPYC).", "r²SCAN single point, 3 runs (spin-polarised): from 91 s (26 atoms, 480 k-points) to 3.1 min (52 atoms, 40 k-points, cell with vacuum) on 16 vCPUs (AMD EPYC), summing to 6.3 min.", "Together these used 5.3 vCPU-hours.", "These runs were for 2 cuts of its faces together."]}}